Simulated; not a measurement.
{"material": "amorphous SiO₂/largely crystalline HfO₂ with an oxide layer of 50% La and 50% Nb", "family": "dipole layers between amorphous silica and largely crystalline hafnia", "design": {"dopant": "La", "codopant": "Nb", "share": 50}, "added_cations_1e14_per_cm2": {"La": 3.63, "Nb": 3.63}, "method": "Learned potentials made this structure. NEP89 quenched the two films, and PET-MAD relaxed them, and then, with every mass set to 25 u, melted the middle of the stack at 5000 K, held it at 3200 K for 4.5 ps, cooled it to 1400 K in 9 ps and then to 100 K, and relaxed it. r²SCAN at 500 eV (PAW, Γ point, dipole correction) then relaxed it for up to 12 steps, towards 0.12 eV/Å. Atoms tagged 0 stayed where the potentials put them, and those tagged 2 moved as one body. The undoped stacks' and crystalline oxides' values were calculated beforehand in the DFT code, with the same PAW files. A threshold shift is the vacuum step of a blank, which is the same stack with a layer of HfO₂, less this stack's.", "check_against_measurements": "This method missed its check: for six elements, differences between mean shifts were 0.32 V off, where 0.25 was allowed and predicting no change gives 0.44. That supports a large change's direction, and not its size. The other quantities are unchecked. No measured shift was compared for Nb.", "limits": "There is no silicon channel, gate metal or fixed charge, and the layer was put at the interface by hand. The potentials have no explicit long-range electrostatics. PET-MAD's energies favour large dipoles more than r²SCAN's do, so it probably exaggerates differences between layers. The slab's free faces can set its gap. The melt's height is fixed by an assumed volume for each oxide, which the added thickness mostly repeats.", "note": "This is one small glass. Its step scatters from glass to glass by 0.6 to 1.2 V, depending on the layer, so only the mean of many is a prediction. A state's shares are as the DFT code divides it among the atoms, and another division would give other shares.", "zero_of_the_shifts": "The blank only adds HfO₂ to HfO₂, which should shift nothing, yet its vacuum step lies 0.26 ± 0.05 V from that of the stack with no layer, for an unknown cause. So the zero of these shifts is unsure by about that much, and those from the blank were mostly more negative than the measured ones.", "threshold_shift_of_all_cells_V": {"mean": -0.347, "standard_error": 0.067, "cells": 127, "mean_from_the_stack_with_no_layer": -0.077}, "r2SCAN": {"vacuum_step_hafnia_less_silica_eV": -1.306, "slab_gap_eV": 3.33, "highest_filled_state_shares": {"O": 0.96, "Si": 0.0, "Hf": 0.04, "La": 0.0, "Nb": 0.0}, "lowest_empty_state_shares": {"O": 0.33, "Si": 0.03, "Hf": 0.0, "La": 0.01, "Nb": 0.63}, "threshold_shift_V": -0.599, "largest_force_left_eV_per_angstrom": 1.565, "dopants": {"La": {"effective_coordination_number": 5.21, "oxygen_bond_angstrom": 2.436, "share_of_its_oxygens_on_Si": 0.22, "share_of_its_oxygens_on_Hf": 0.5}, "Nb": {"effective_coordination_number": 4.51, "oxygen_bond_angstrom": 1.921, "share_of_its_oxygens_on_Si": 0.39, "share_of_its_oxygens_on_Hf": 0.28}}, "Si_O_Si_bridges": 42, "oxygens_on_one_Si": 12, "O_O_bonds": 0}, "structure_from_the_learned_potentials": {"cell_angstrom": [10.5, 10.5, 30.0], "elements": "O O O O O Si O Si O O O O Si O Si O Si O Si O O O O Si O Si Si Si O Si O O O Si O Si Si O Si Si O O Si O O Si O Si O O O O O O O Si Si O O O O Si O O O O O O Si O O Si O Hf O O O O Hf Hf O O Hf O O Hf O O Hf O Hf O O O O O Hf O Hf O O O O O O O Hf O O O Hf Hf Hf O O Hf O Hf Hf O O O Hf Hf Hf O O O O O O Hf Hf Hf O O Hf O O O O O O Hf La O O La O Nb La O La Nb O O O O O O O O O O Nb O Nb O", "tags": "000101110101011001100000000101101110000000101101110011000101111110111101122221211211221121212222121122221221211221121212221111222112111211111212111111111111111111111111", "positions_angstrom": [[1.98, 3.914, 8.138], [7.871, 2.614, 8.256], [5.545, 5.747, 6.76], [4.663, 7.573, 10.141], [4.013, 0.08, 6.18], [1.379, 0.886, 12.294], [3.363, 4.976, 10.566], [1.984, 5.476, 11.242], [9.98, 6.447, 5.378], [4.964, 0.649, 12.37], [4.756, 4.007, 8.528], [7.544, 0.752, 12.496], [0.583, 4.335, 8.868], [6.363, 9.576, 10.561], [3.473, 8.014, 11.164], [0.914, 9.46, 9.117], [7.845, 2.907, 6.641], [1.66, 4.814, 12.652], [2.124, 10.382, 9.68], [8.814, 4.104, 6.12], [8.344, 1.584, 5.805], [6.611, 7.559, 8.437], [1.002, 4.284, 5.724], [5.262, 9.753, 6.796], [1.362, 9.98, 6.604], [8.335, 0.04, 6.328], [10.143, 5.045, 6.219], [9.023, 0.436, 11.79], [5.351, 8.254, 6.172], [5.893, 4.289, 13.877], [9.139, 9.308, 11.967], [2.798, 0.661, 8.431], [7.886, 6.395, 11.77], [6.274, 10.24, 12.064], [10.269, 1.223, 12.545], [9.176, 7.733, 6.017], [5.084, 4.227, 6.958], [10.095, 8.07, 7.313], [2.203, 3.553, 6.55], [0.196, 9.522, 7.669], [6.27, 3.27, 6.39], [4.989, 9.603, 8.383], [4.184, 2.086, 12.388], [9.394, 0.018, 7.583], [8.834, 1.167, 10.338], [4.649, 4.139, 10.131], [2.123, 1.965, 6.245], [2.881, 6.551, 15.885], [5.227, 5.746, 13.678], [5.984, 4.879, 10.669], [6.756, 10.362, 6.667], [8.835, 9.25, 5.399], [9.09, 0.509, 17.134], [4.112, 7.953, 12.657], [10.26, 2.956, 9.04], [2.582, 0.539, 6.832], [6.294, 7.138, 6.89], [3.102, 9.489, 10.603], [7.734, 7.048, 6.209], [7.182, 4.117, 12.897], [8.364, 3.841, 10.604], [7.405, 4.866, 11.442], [6.421, 3.902, 15.378], [1.826, 7.448, 15.022], [1.504, 0.968, 10.687], [10.331, 5.324, 7.821], [4.469, 2.705, 10.914], [2.15, 7.102, 11.216], [8.79, 2.621, 9.594], [4.805, 3.074, 13.55], [3.7, 4.014, 6.142], [5.716, 8.571, 9.41], [8.458, 6.004, 16.643], [1.827, 7.368, 23.094], [5.324, 0.685, 24.622], [0.076, 0.999, 22.796], [5.323, 3.492, 24.56], [3.582, 7.263, 19.135], [8.828, 2.118, 23.089], [5.328, 0.903, 19.303], [9.902, 2.371, 15.143], [1.824, 0.686, 24.617], [3.535, 3.364, 20.463], [4.385, 9.459, 14.803], [5.328, 8.745, 24.568], [5.328, 7.369, 23.098], [0.107, 8.019, 18.73], [1.93, 9.945, 20.223], [3.578, 10.034, 24.193], [1.746, 7.473, 20.951], [0.078, 10.036, 24.192], [7.405, 5.021, 19.135], [3.576, 1.0, 22.802], [8.827, 5.933, 24.619], [5.322, 5.932, 24.622], [7.081, 8.777, 22.617], [0.418, 1.614, 16.662], [0.076, 6.252, 22.8], [8.643, 1.316, 18.953], [5.48, 7.509, 20.965], [1.825, 5.932, 24.615], [3.576, 6.252, 22.799], [1.823, 3.492, 24.554], [7.076, 6.253, 22.806], [6.818, 2.321, 19.021], [3.57, 3.522, 22.604], [0.074, 4.781, 24.184], [0.028, 2.261, 18.659], [0.076, 8.772, 22.614], [7.182, 7.221, 14.461], [0.26, 3.496, 20.282], [3.572, 4.782, 24.186], [5.325, 2.118, 23.093], [10.358, 5.268, 19.616], [1.788, 2.952, 16.233], [7.078, 10.035, 24.198], [5.129, 4.768, 20.434], [1.825, 2.117, 23.086], [7.056, 8.813, 20.459], [1.83, 8.743, 24.563], [8.825, 3.494, 24.558], [0.071, 3.523, 22.601], [0.874, 9.114, 14.622], [5.372, 6.359, 19.18], [0.133, 9.015, 20.489], [9.357, 10.483, 20.211], [7.074, 3.526, 22.607], [7.077, 1.003, 22.808], [8.828, 8.744, 24.571], [2.251, 4.606, 19.695], [1.23, 10.42, 16.013], [7.075, 4.783, 24.191], [6.886, 3.648, 20.513], [3.49, 8.829, 20.456], [8.789, 7.894, 20.973], [8.831, 0.686, 24.619], [1.437, 6.424, 19.136], [1.839, 2.38, 21.008], [5.153, 10.032, 20.721], [5.331, 2.246, 21.007], [8.818, 2.725, 20.737], [3.585, 8.776, 22.612], [4.34, 9.914, 18.179], [8.828, 7.372, 23.099], [0.767, 4.556, 14.596], [5.37, 1.343, 16.331], [2.068, 6.24, 17.25], [7.794, 1.554, 15.344], [5.412, 5.12, 17.52], [5.068, 10.011, 16.409], [8.639, 8.362, 17.139], [0.77, 5.109, 10.242], [3.972, 3.385, 16.559], [5.299, 7.656, 14.107], [6.826, 7.699, 18.741], [8.271, 3.099, 17.13], [6.477, 9.002, 13.083], [4.383, 7.232, 15.853], [7.109, 10.338, 19.032], [2.992, 5.089, 15.198], [6.816, 9.552, 16.194], [1.569, 9.952, 12.993], [3.926, 2.329, 18.775], [9.396, 8.948, 14.785], [8.54, 7.72, 13.138], [9.929, 6.701, 13.544], [7.362, 4.692, 17.218], [2.6, 1.877, 12.807]]}, "structure_after_r2SCAN": {"cell_angstrom": [10.5, 10.5, 30.0], "elements": "O O O O O Si O Si O O O O Si O Si O Si O Si O O O O Si O Si Si Si O Si O O O Si O Si Si O Si Si O O Si O O Si O Si O O O O O O O Si Si O O O O Si O O O O O O Si O O Si O Hf O O O O Hf Hf O O Hf O O Hf O O Hf O Hf O O O O O Hf O Hf O O O O O O O Hf O O O Hf Hf Hf O O Hf O Hf Hf O O O Hf Hf Hf O O O O O O Hf Hf Hf O O Hf O O O O O O Hf La O O La O Nb La O La Nb O O O O O O O O O O Nb O Nb O", "tags": "000101110101011001100000000101101110000000101101110011000101111110111101122221211211221121212222121122221221211221121212221111222112111211111212111111111111111111111111", "positions_angstrom": [[1.98, 3.914, 8.138], [7.871, 2.614, 8.256], [5.545, 5.747, 6.76], [4.641, 7.549, 10.131], [4.013, 0.08, 6.18], [1.366, 0.909, 12.242], [3.325, 4.976, 10.508], [1.967, 5.468, 11.225], [9.98, 6.447, 5.378], [4.973, 0.681, 12.354], [4.756, 4.007, 8.528], [7.561, 0.755, 12.434], [0.583, 4.335, 8.868], [6.34, 9.533, 10.584], [3.497, 8.015, 11.203], [0.914, 9.46, 9.117], [7.845, 2.907, 6.641], [1.701, 4.707, 12.59], [2.132, 10.373, 9.68], [8.814, 4.104, 6.12], [8.344, 1.584, 5.805], [6.611, 7.559, 8.437], [1.002, 4.284, 5.724], [5.262, 9.753, 6.796], [1.362, 9.98, 6.604], [8.335, 0.04, 6.328], [10.143, 5.045, 6.219], [9.028, 0.398, 11.704], [5.351, 8.254, 6.172], [5.892, 4.314, 13.797], [9.127, 9.281, 11.834], [2.798, 0.661, 8.431], [7.876, 6.398, 11.567], [6.267, 10.251, 12.056], [10.253, 1.206, 12.46], [9.176, 7.733, 6.017], [5.084, 4.227, 6.958], [10.095, 8.07, 7.313], [2.203, 3.553, 6.55], [0.196, 9.522, 7.669], [6.27, 3.27, 6.39], [4.989, 9.603, 8.383], [4.153, 2.089, 12.323], [9.394, 0.018, 7.583], [8.821, 1.136, 10.267], [4.606, 4.127, 10.114], [2.123, 1.965, 6.245], [2.78, 6.499, 15.696], [5.264, 5.799, 13.75], [5.93, 4.848, 10.681], [6.756, 10.362, 6.667], [8.835, 9.25, 5.399], [8.72, 0.473, 16.697], [4.215, 7.966, 12.67], [10.26, 2.956, 9.04], [2.582, 0.539, 6.832], [6.294, 7.138, 6.89], [3.106, 9.481, 10.609], [7.734, 7.048, 6.209], [7.195, 4.157, 12.85], [8.351, 3.819, 10.577], [7.39, 4.865, 11.363], [6.396, 3.776, 15.265], [1.808, 7.337, 14.694], [1.544, 1.013, 10.646], [10.331, 5.324, 7.821], [4.405, 2.672, 10.841], [2.188, 7.089, 11.294], [8.793, 2.608, 9.577], [4.788, 3.118, 13.447], [3.7, 4.014, 6.142], [5.695, 8.55, 9.409], [8.312, 5.898, 16.483], [1.487, 7.306, 22.729], [4.984, 0.623, 24.256], [-0.264, 0.936, 22.43], [4.983, 3.43, 24.194], [3.26, 7.142, 18.805], [8.488, 2.056, 22.724], [4.971, 0.844, 18.936], [9.728, 2.464, 14.899], [1.484, 0.623, 24.251], [3.18, 3.306, 20.126], [3.707, 9.574, 14.764], [4.988, 8.683, 24.202], [4.988, 7.307, 22.733], [-0.249, 7.94, 18.355], [1.552, 9.889, 19.954], [3.238, 9.971, 23.828], [1.39, 7.399, 20.573], [-0.262, 9.973, 23.826], [7.159, 5.027, 18.972], [3.236, 0.937, 22.436], [8.487, 5.87, 24.254], [4.982, 5.869, 24.256], [6.741, 8.715, 22.251], [0.166, 1.64, 16.464], [-0.264, 6.189, 22.434], [8.251, 1.264, 18.562], [5.173, 7.462, 20.606], [1.485, 5.869, 24.249], [3.236, 6.19, 22.434], [1.483, 3.43, 24.189], [6.736, 6.191, 22.441], [6.43, 2.327, 18.636], [3.23, 3.459, 22.239], [-0.266, 4.719, 23.818], [-0.272, 2.096, 18.412], [-0.264, 8.71, 22.248], [7.328, 7.104, 14.244], [-0.078, 3.408, 19.968], [3.232, 4.72, 23.82], [4.985, 2.055, 22.727], [10.003, 5.143, 19.197], [1.57, 2.956, 16.132], [6.738, 9.973, 23.832], [4.779, 4.698, 20.078], [1.485, 2.055, 22.72], [6.75, 8.792, 20.085], [1.49, 8.681, 24.198], [8.485, 3.431, 24.192], [-0.269, 3.461, 22.235], [1.049, 9.156, 14.572], [5.066, 6.311, 18.866], [-0.23, 8.95, 20.122], [8.905, 10.341, 19.804], [6.734, 3.464, 22.241], [6.737, 0.94, 22.442], [8.488, 8.682, 24.206], [1.891, 4.564, 19.419], [1.131, 10.467, 16.011], [6.735, 4.72, 23.825], [6.52, 3.579, 20.195], [3.166, 8.815, 20.026], [8.45, 7.805, 20.625], [8.491, 0.624, 24.253], [1.072, 6.339, 18.808], [1.506, 2.305, 20.665], [4.872, 9.982, 20.399], [4.98, 2.169, 20.644], [8.459, 2.634, 20.366], [3.245, 8.713, 22.246], [3.814, 9.709, 18.086], [8.488, 7.309, 22.734], [0.673, 4.598, 14.502], [5.207, 1.075, 16.4], [1.753, 6.186, 16.919], [7.643, 1.689, 14.959], [5.25, 5.007, 17.243], [4.573, 9.791, 16.315], [8.339, 8.304, 16.752], [0.729, 5.162, 10.224], [3.812, 3.235, 16.337], [5.38, 7.702, 14.144], [6.518, 7.652, 18.403], [8.196, 3.023, 17.021], [6.459, 9.106, 13.176], [4.216, 7.33, 15.814], [6.712, 10.296, 18.559], [3.035, 5.027, 15.09], [6.145, 8.886, 15.691], [1.548, 9.949, 12.869], [3.531, 2.238, 18.452], [9.576, 8.771, 14.588], [8.648, 7.622, 12.985], [9.917, 6.442, 13.314], [7.234, 4.603, 17.095], [2.597, 1.864, 12.806]]}, "run_times": ["melt and quench of 2 cells with the learned potential PET-MAD, 64 runs (168 atoms): 2,417 to 5,120 s each on 4 vCPUs (AMD EPYC, Intel Xeon).", "r²SCAN relaxation, 127 runs (168 atoms): 125 to 1,059 s each on 16 vCPUs (AMD EPYC, Intel Xeon).", "HSE06 single point, 4 runs (168 atoms): 414 to 1,059 s each on 16 vCPUs (AMD EPYC, Intel Xeon)."]}